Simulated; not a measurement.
{"step": "SiH2Cl2* → SiH2Cl* + Cl*", "covered_by": "Cl*, 10 in the cell, or 8.5 a nm²", "face": "CoSi(100)", "about": "Part of a network of reactions for the thermal atomic layer deposition of CoSi on itself. The slab was cut from the crystal at rev-vdW-DF2's lattice (a = 4.419 Å), and is 7.5 Å thick, with its lowest 50% of atoms held and Co and Si outermost. In rev-vdW-DF2 it had the lowest surface energy, by only 1 to 3%, of 29 endings of 6 low-index faces that aren't polar, each in its smallest cell, at chemical potentials midway between those of the film's equilibria with its two neighbouring solids. In rev-vdW-DF2's tests of this slab with Cl, CO and an adatom, a finer k-mesh than the energies' moved an energy of adsorption by up to 0.008 eV (0.5%), a wider cell (where the site was the same) by 0.005 eV (0.3%), and more held layers by 0.01 eV (0.7%), where the percentages are of those energies' mean size. The clean slab has no moment in rev-vdW-DF2, but r²SCAN+rVV10 has a magnetic state that is 20 meV an atom lower, which isn't used.", "method": "Plane-wave PAW DFT in our DFT code. rev-vdW-DF2 made the structures and vibrations, from starts that learned potentials proposed, and r²SCAN+rVV10, optB88-vdW and RPBE are single points on those structures. optB88-vdW is close kin to rev-vdW-DF2, so their agreement shows little. RPBE has no dispersion, so it binds large fragments too weakly, to the slab and to each other. A star marks what is adsorbed. Energies are electronic, with no zero-point energy unless they say so. PET-MAD ran with D3 dispersion. The slab is Co48Si48, with its lowest 48 atoms held, in a cell of 1.17 nm² by 25 Å, with a dipole correction. Its k-mesh is 2×2 shifted for structures and 3×3 for energies, which are extrapolated from a Gaussian smearing of 0.2 eV. Each energy had a search for lower electronic states. rev-vdW-DF2's also tested for a magnet, and the other methods have spin only where it found one. In a bond or a structure the slab's atoms are marked (s) and the layer's (l), and z is from the slab's highest atom under the layer alone. Atoms count as bonded within 1.22 times the sum of their covalent radii plus 0.1 Å, and hollows of different stacking aren't told apart. Wavenumbers are with the slab held still, so by the reduced mass the stretch of a bond to one of its atoms is too low, by up to about half where that atom is much the lighter. The layer is held still too, so the stretch of a heavy atom's bond to one of its light atoms can be several times too low. The layer's copies are spectators, and whatever the equation names is added to them. Every structure has that same count, which stay whole on the slab but are arranged anew, and its energy is taken against the layer alone, as its own search arranged it, which needn't be the lowest way. What is added can squeeze the spectators into the rest of a small cell, which can cost more than on a wide face at this coverage. Only a metal atom that is added, bare or in a complex, may bond to spectators, and not if one of its ligands is their like. Any other bond to one counts as another species, and so as another step. Whether such a layer would form, or last at a process's temperature, isn't tested here. Each reactant and product is at its lowest found, in a cell of its own with the whole layer. But SiH2Cl2* was sought by landing the free molecule, so a lower form may lie behind a barrier. A path may pass through such a form, and the values still count from the given one.", "the_layer_alone_in_rev-vdW-DF2": {"copies_by_their_bonds": {"Cl to 1 Co and 1 Si": 8, "Cl to 1 Si": 2}, "it_rebuilds_the_face": "It moves atoms of the slab by up to about 1.1 Å."}, "search": "The learned potential PET-MAD began 18 scans and 40 guesses with the bonds half made, tried tops in 112 further arrangements of the spectators, and refined the lowest. DFT tried 1 of its lowest paths, and a lower one may exist. Moves between sites, of the spectators too, are taken to be faster than the step.", "known_errors": ["Against 15 barriers of small molecules on Ru, Rh, Ir and NiAl, derived from measurements (three are those of functionals that match molecular beams, one of them RPBE), the mean absolute error was 0.41 eV (46% of the mean size) in rev-vdW-DF2, 0.50 (55%) in r²SCAN+rVV10, 0.35 (39%) in optB88-vdW and 0.16 (18%) in RPBE. On average rev-vdW-DF2 put the 7 from the gas 0.56 eV (77%) too low, the 5 splittings on the surface 0.29 eV (31%) too low and the 3 recombinations 0.28 eV (22%) too high. In rev-vdW-DF2, 29 differences between them of over 0.2 eV (0.87 on average) were 58% off, and 86% had the right sign. So rev-vdW-DF2 missed our pass mark (0.2 eV and 25%, with differences under 50% off and 85% right in sign). RPBE met it. Trends between faces are barely tested. No measured case had a halogen, a precursor or a large ligand, or was on Mo or a silicide.", "That check is of clean faces. Among spectators only two values were checked, water's binding among O on Ru and CO's barrier to burning among O on Rh (with 0.44 of a layer, against the measured 0.5), and the mean absolute error was 0.18 eV (20% of the mean size) in rev-vdW-DF2, 0.33 (37%) in r²SCAN+rVV10, 0.18 (21%) in optB88-vdW and 0.27 (30%) in RPBE. These are too few for a pass.", "A lower arrangement may exist. A fragment that is no step's reactant has seldom had such a start.", "Of 161 random states and tops on covered faces, a search twice as long from another seed found one lower by over 0.1 eV for 29 (18%), by 1.12 eV at most, and only a higher one for 25. It found one for 1 of the 2 that had none.", "In 14 random cases with no spin in the narrower cells, VASP's r²SCAN+rVV10 gave the saddles' heights over their two ends within 0.008 eV of this program's on average (1.0% of their mean size), and 0.04 eV at worst."], "outcome": "The top is a saddle that was converged on DFT's forces, with a negative curvature along its mode. DFT relaxations from its two sides gave the structures before and after it. Those could stop at 0.05 eV/Å, so either may be a shelf and no true minimum.", "top_above_the_reactants_eV": {"covered": {"rev-vdW-DF2": 2.65, "r²SCAN+rVV10": 2.52, "optB88-vdW": 3.32, "RPBE": 4.25, "range": "1.73 eV, 54% of their mean size (0.80 eV without RPBE)"}, "clean": {"rev-vdW-DF2": 0.42, "r²SCAN+rVV10": 0.46, "optB88-vdW": 0.41, "RPBE": 0.38}}, "top_above_the_free_molecule_eV": {"covered": {"rev-vdW-DF2": 2.34, "r²SCAN+rVV10": 2.2, "optB88-vdW": 2.89, "RPBE": 4.41, "range": "2.21 eV, 75% of their mean size (0.69 eV without RPBE)", "signs": "agree"}, "clean": {"rev-vdW-DF2": -1.24, "r²SCAN+rVV10": -1.42, "optB88-vdW": -1.19, "RPBE": -0.34}}, "top_above_the_products_eV": {"covered": {"rev-vdW-DF2": 1.08, "r²SCAN+rVV10": 0.93, "optB88-vdW": 1.46, "RPBE": 1.2, "range": "0.53 eV, 45% of their mean size (0.53 eV without RPBE)"}, "clean": {"rev-vdW-DF2": 0.62, "r²SCAN+rVV10": 0.74, "optB88-vdW": 0.48, "RPBE": 0.43}}, "reaction_energy_eV": {"covered": {"rev-vdW-DF2": 1.57, "r²SCAN+rVV10": 1.59, "optB88-vdW": 1.85, "RPBE": 3.05, "range": "1.48 eV, 73% of their mean size (0.28 eV without RPBE)", "signs": "agree"}, "clean": {"rev-vdW-DF2": -0.2, "r²SCAN+rVV10": -0.28, "optB88-vdW": -0.08, "RPBE": -0.05}}, "rise_of_the_top_from_the_clean_face_eV": {"rev-vdW-DF2": 3.58, "r²SCAN+rVV10": 3.61, "optB88-vdW": 4.08, "RPBE": 4.75, "range": "1.17 eV, 29% of their mean size (0.50 eV without RPBE)", "signs": "agree"}, "entrance": {"about": "A rough estimate of what it costs to get through the layer. PET-MAD pressed the molecule through the layer onto the slab and lifted it off in several ways, and DFT relaxed only the highest point of the lowest one or two, with the height of its centre held and springs that keep its bonds from stretching far, which can raise it. A point whose layer then moved by over 0.8 Å is passed over, so the easiest way in may be lower. It lay 1.5 Å from the slab. That is no saddle, it includes any rearranging of the layer, and the factor has no entropy.", "above_the_free_molecule_eV": {"r²SCAN+rVV10": 0.77, "optB88-vdW": 0.96, "RPBE": 2.41, "signs": "agree"}, "°C": [200, 300, 400], "log10_Boltzmann_factor": {"rev-vdW-DF2": [-9.2, -7.6, -6.4], "r²SCAN+rVV10": [-8.2, -6.8, -5.8], "optB88-vdW": [-10.2, -8.5, -7.2], "RPBE": [-25.6, -21.2, -18.0], "range": [17.4, 14.4, 12.2], "range_without_RPBE": [2.0, 1.7, 1.4]}}, "rates": {"about": "By transition-state theory, at kT/h over the highest in free energy of the top and the two sides, with no tunnelling, diffusion or count of equivalent paths. Where two fragments meet, a constant is per site, and is to be multiplied by both coverages. The adsorbate's atoms vibrate harmonically on a rigid slab, with imaginary modes and those under 50 cm⁻¹ raised to that, which understates the entropy of what is loosely bound. They leave out the layer's own vibrations and the entropy of its arrangements.", "°C": [200, 300, 400], "forward": {"rev-vdW-DF2_zero_point_change_to_the_top_eV": -0.01, "rev-vdW-DF2_prefactor_over_the_top_at_300_°C_per_s": "2.6e+10", "log10_rate_constant_per_s": {"rev-vdW-DF2": [-17.7, -12.8, -9.4], "r²SCAN+rVV10": [-16.3, -11.7, -8.4], "optB88-vdW": [-24.8, -18.7, -14.4], "RPBE": [-34.7, -26.9, -21.4], "range": [18.4, 15.2, 13.0], "range_without_RPBE": [8.5, 7.0, 6.0]}}, "backward": {"rev-vdW-DF2_zero_point_change_to_the_top_eV": -0.01, "rev-vdW-DF2_prefactor_over_the_top_at_300_°C_per_s": "6.5e+12", "log10_rate_constant_per_s": {"rev-vdW-DF2": [1.4, 3.4, 4.8], "r²SCAN+rVV10": [3.0, 4.7, 5.9], "optB88-vdW": [-2.7, 0.0, 1.9], "RPBE": [0.1, 2.3, 3.9], "range": [5.7, 4.7, 4.0], "range_without_RPBE": [5.7, 4.7, 4.0]}}, "from_the_gas": {"about": "Of an ideal gas that is trapped at every collision, and then either leaves or takes this step, on 15 sites a nm². It assumes a free way to where the path begins, which may be a ready hole in the layer, so the real chance may be orders of magnitude lower, as by the entrance's factor.", "collisions_per_site_and_s_at_10_Pa": [8000.0, 7300.0, 6700.0], "log10_chance_per_collision_if_the_way_in_is_free": {"rev-vdW-DF2": [-30.6, -26.1, -22.9], "r²SCAN+rVV10": [-29.1, -24.9, -21.8], "optB88-vdW": [-36.5, -31.0, -27.0], "RPBE": [-52.7, -44.4, -38.4], "range": [23.6, 19.5, 16.6], "range_without_RPBE": [7.4, 6.1, 5.2]}}}, "in_rev-vdW-DF2": {"apart": {"SiH2Cl2*": "it lies clear of the slab", "Cl*": "Cl to 1 Co and 1 Si", "SiH2Cl*": "Si to 2 Co and 3 Si; H to 1 Co"}, "along_the_path": {"before": {"eV_against_the_top_on_the_structures_mesh": -0.38, "parting_Si2–Cl5_Å": 2.36, "bonded": "Si to 1 Co and 1 Si; H to 1 Co; Cl to 1 Co"}, "top": {"eV_against_the_top_on_the_structures_mesh": 0.0, "parting_Si2–Cl5_Å": 3.37, "bonded": "Si to 2 Co and 1 Si; H to 1 Co; Cl to 1 Co"}, "after": {"eV_against_the_top_on_the_structures_mesh": -0.15, "parting_Si2–Cl5_Å": 3.57, "bonded": "Si to 2 Co and 3 Si; H to 1 Co; Cl to 1 Co"}}, "at_the_top": {"bonds_to_the_slab_Å": {"Si2–Co(s)": [2.22, 2.73], "Si2–Si(s)": [2.69], "H4–Co(s)": [1.53], "Cl5–Co(s)": [2.19]}, "own_bonds_Å": {"Cl1–Si2": 2.06, "Si2–H3": 1.47, "Si2–H4": 1.69}, "bader_charge_e": -0.25, "bader_charges_e": {"Cl1": -0.68, "Si2": 1.91, "H3": -0.61, "H4": -0.39, "Cl5": -0.47}, "work_function_eV": {"the_layer_alone": 5.66, "with_it": 5.83}, "wavenumbers_cm-1": "32i 90 116 136 159 199 282 287 435 515 663 803 1155 1795 2246", "to_the_nearest_spectators_Å": ["H4–Cl(l) 2.33", "H3–Cl(l) 2.54", "Cl5–Cl(l) 3.20"], "structure_Å": "Cl1 0.00 0.00 2.70; Si2 0.42 0.80 0.85; H3 1.30 1.91 1.25; H4 -1.09 1.50 0.56; Cl5 2.12 -2.08 1.28; Co(s) 1.43 0.30 -1.63; Si(s) -0.03 -1.27 -0.81; Co(s) -1.00 0.93 -0.86; Co(s) 2.06 -2.27 -0.90; Cl(l) -3.14 1.48 1.68; Cl(l) 0.76 4.38 1.12; Cl(l) 5.32 -1.92 1.34"}}, "notes": ["SiH2Cl2* is bound differently on the clean face (Si to 1 Co; H to 1 Co; Cl to 1 Co), so the two faces' values are of unlike states.", "In RPBE the reactant lies above the free molecule at this structure, so barriers and rates from that state mean little there."], "doubts": ["Some of these results are doubtful; see the notes after them."], "notes_on_the_results": {"doubts": ["SiH2Cl2*, with the layer, moves an atom of the slab by about 1.15 Å, so it doesn't simply lie on the face as that was cut.", "On PET-MAD 12 of 112 starts of SiH2Cl2* broke up, so it may split where it reaches the slab, as most of those starts put it in a ready hole in the layer. Its state is only the lowest that stayed whole.", "In rev-vdW-DF2 1 of 3 starts of SiH2Cl2* on the clean face didn't stay as they were. The lowest of those became SiHCl2* + H*, 0.18 eV above the given state, which may be short-lived.", "On PET-MAD 21 of 112 starts of SiH2Cl2* on the clean face broke up, so it may split as it lands. Its state is only the lowest that stayed whole.", "Cl*, with the layer, moves an atom of the slab by about 1.21 Å, so it doesn't simply lie on the face as that was cut.", "SiH2Cl*, with the layer, moves an atom of the slab by about 1.15 Å, so it doesn't simply lie on the face as that was cut."]}, "run_times": ["a search for a fragment's layers with the learned potential PET-MAD (114 atoms): 3,923 s on 16 vCPUs (AMD EPYC).", "anneals by molecular dynamics, and relaxations with a learned potential, and not DFT (106 atoms): 85 s on one shared H100.", "relaxations with a learned potential, and not DFT (106 atoms): 1 s on one shared H100.", "rev-vdW-DF2 relaxation of a slab in our DFT code, 5 runs (106 atoms): 100 to 183 s each on 16 vCPUs (AMD EPYC, Intel Xeon).", "rev-vdW-DF2 single point on a slab in our DFT code, with a search for lower electronic states, 3 runs (106 to 111 atoms): 36 to 2,662 s each on 16 vCPUs (AMD EPYC, Intel Xeon).", "a search for a fragment's poses with the learned potential PET-MAD (101 atoms): 979 s on 16 vCPUs (AMD EPYC).", "a search for a step's saddles with the learned potential PET-MAD, 2 runs (101 to 111 atoms): 582 to 1,297 s each on 16 vCPUs (AMD EPYC, Intel Xeon).", "a search for a fragment's poses among spectators with the learned potential PET-MAD (111 atoms): 1,868 s on 16 vCPUs (AMD EPYC).", "rev-vdW-DF2 search for a saddle and its ends in our DFT code, with the learned potential PET-MAD choosing the steps (111 atoms): 531 s on 16 vCPUs (AMD EPYC).", "r²SCAN+rVV10 single point on a slab in our DFT code, with a search for lower electronic states, 2 runs (106 to 111 atoms): 188 to 301 s each on 16 vCPUs (AMD EPYC, Intel Xeon).", "optB88-vdW single point on a slab in our DFT code, with a search for lower electronic states, 2 runs (106 to 111 atoms): 56 to 90 s each on 16 vCPUs (AMD EPYC, Intel Xeon).", "RPBE single point on a slab in our DFT code, with a search for lower electronic states, 2 runs (106 to 111 atoms): 47 to 158 s each on 16 vCPUs (AMD EPYC, Intel Xeon).", "rev-vdW-DF2 force constants of an adsorbate by finite differences in our DFT code (111 atoms): 545 s on 16 vCPUs (AMD EPYC)."]}